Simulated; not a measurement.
{"formula": "RuTaO4", "space_group": "I4_1md", "property": "relaxed structure and formation energy", "method": {"name": "r²SCAN", "program": "dft", "known_error": "On oxides and halides in our tests, it missed measured formation enthalpies by 0.07 eV per atom and volumes by 1% on average. Its competing phases and elements may have used any of our builds. Put on one zero, their energies agreed within 0.13 meV per atom in nine of ten, but about one magnetic run in fifty ended in another state."}, "notes": ["A learned potential took the relaxation's first steps, and DFT finished it. No distortion of lower symmetry was looked for, except any that an order of spins or orbitals brings, so the crystal may be unstable against one.", "The values with spin–orbit coupling rest on a further run, with no atom moved and the spins started along c. All the others leave it out.", "The hull is built from a list of measured and predicted phases of these elements, in the same method. Most of those were relaxed by a learned potential and then loosely by DFT, which in a few left the potential's cell as it was.", "In our tests the cohesive energies of 22 transition metals missed by 0.4 eV per atom on average, and a compound carries its elements' errors in proportion.", "The states at the Fermi level are averaged over about 0.1 eV.", "A label such as O1 counts that element's sites, in the structure's order.", "The formation energy is relative to hcp Ru, bcc Ta and O₂ molecules.", "Our list of phases has no other structure of this formula, so none was compared.", "Without a U, r²SCAN can turn an insulating oxide or halide with moments into a metal.", "The magnetic orders were compared without spin–orbit coupling, which is strong on Ru, and can change which is lowest.", "r²SCAN can give a metal moments that are too large, or that the real one lacks, and can choose the wrong order."], "caution": "Some of these results are doubtful; see the notes after them.", "values": {"formation_energy_eV_per_atom": -2.218, "energy_above_hull_meV_per_atom": 33, "cohesive_energy_eV_per_atom": 6.49, "band_gap_eV": 0.0, "states_at_fermi_level_per_eV_per_atom": 0.08, "unenhanced_sommerfeld_coefficient_mJ_per_K2_per_mol_of_atoms": 0.2, "density_g_per_cm3": 8.54, "volume_Å3_per_atom": 11.21, "magnetic_order": "ferromagnetic", "kind_of_order_is_decided_in_this_method": false, "net_moment_μB_per_formula_unit": 1.0, "formation_energy_with_spin_orbit_eV_per_atom": -2.216, "band_gap_with_spin_orbit_eV": 0.0, "states_at_fermi_level_with_spin_orbit_per_eV_per_atom": 0.09, "dimensions_of_bonding": 3, "is_polar": true, "nearest_neighbours_Å": {"Ta–O": 1.93, "Ru–O": 1.96}, "neighbours": {"Ru": "6 O (2 at 1.96 and 4 at 2.06 Å) [RuO₆ octahedron, angles 82 to 95°]", "Ta": "6 O (2 at 1.93, 2 at 2.02 and 2 at 2.04 Å) [TaO₆ octahedron, angles 84 to 94°]", "O1": "2 Ta at 2.02 and 2.04 Å and 1 Ru at 2.06 Å", "O2": "1 Ta at 1.93 Å and 2 Ru at 1.96 and 2.06 Å"}, "shortest_distances_of_other_pairs_Å": {"Ru–Ta": 2.81, "Ru–Ru": 3.69, "Ta–Ta": 3.69}, "lowest_mixture_of_other_formulas": [{"formula": "Ta2O5", "space_group": "C2/c", "share_of_atoms": 0.583, "formation_energy_eV_per_atom": -3.09, "structure_is_by_analogy": true}, {"formula": "RuO2", "space_group": "P4_2/mnm", "share_of_atoms": 0.375, "formation_energy_eV_per_atom": -1.193, "structure_is_from": "the Materials Project"}, {"formula": "Ru", "share_of_atoms": 0.042}], "energy_above_that_mixture_meV_per_atom": 33}, "structure": {"cell": {"a": 6.762, "c": 5.887}, "sites": [["Ru", "4a", 0, 0, 0], ["Ta", "4a", 0, 0, 0.4779], ["O", "8b", 0, 0.2011, 0.7364], ["O", "8b", 0, 0.2097, 0.2547]], "relaxed_in": "r²SCAN", "before_relaxation": {"source": "a calculated one from the Alexandria database", "space_group": "I4_1md", "cell": {"a": 6.85, "c": 5.891}, "sites": [["Ru", "4a", 0, 0, 0], ["Ta", "4a", 0, 0, 0.4764], ["O", "8b", 0, 0.2014, 0.7353], ["O", "8b", 0, 0.2109, 0.2532]]}}, "notes_on_the_results": {"notes": ["Through its 6 O, Ru shares edges with 2 Ta, and corners with 4 Ru (Ru–O–Ru 133°) and 4 Ta. Through its 6 O, Ta shares edges with 2 Ru, and corners with 4 Ru and 4 Ta (Ta–O–Ta 130°).", "The relaxed crystal is itself among the listed phases, one built by analogy with a form of FeTaO₄.", "The magnetic order is undecided, since the lowest states are too close to rank with confidence.", "The gap depends on the order: in r²SCAN and on the same k-points, another state, with opposed spins and no net moment, has a gap of 0.33 eV.", "It has no gap, as the valence and conduction bands overlap, by at least 0.22 eV.", "With spin–orbit coupling it has no gap, as the valence and conduction bands, of both spins together, overlap by at least 0.23 eV. Without it there is none, as they overlap by at least 0.22 eV. The two overlaps come from different k-points, so a change in them needn't all be the coupling's."]}, "run_times": {"relaxation_and_ground_state": ["The learned potential PET-MAD, first guess at the structure, which DFT may not use (12 atoms): 19 s on 4 vCPUs (AMD EPYC).", "r²SCAN single point, 13 runs: from 6 s (12 atoms, 192 k-points, spin-polarised, light settings) to 99 s (24 atoms, 108 k-points, spin-polarised, light settings) on 4 vCPUs, summing to 6.4 min.", "r²SCAN single point, 6 runs (spin-polarised): from 9 s (24 atoms, 96 k-points, light settings) to 45 s (24 atoms, 384 k-points) on 16 vCPUs, summing to 1.9 min.", "r²SCAN relaxation (12 atoms, 7×7×7 k-mesh, spin-polarised, 6 steps): 22 s on 4 vCPUs (AMD EPYC 9R45).", "r²SCAN relaxation (24 atoms, 75 k-points, spin-polarised, 5 steps): 4 s on one H100 GPU.", "r²SCAN single point with band energies, 2 runs (12 atoms, 768 k-points, spin-polarised): 3 s (bands at 22 k-points) and 3 s (bands at 150 k-points) on one H100 GPU.", "r²SCAN single point with band energies, 2 runs (12 atoms, 768 k-points, spin-polarised): 83 s (bands at 35 k-points) and 1.9 min (bands at 486 k-points) on 4 vCPUs.", "r²SCAN single point with density of states (12 atoms, 5×5×5 k-mesh, 10×10×10 k-mesh for the density of states, spin-polarised): 18 s on 4 vCPUs (Intel Xeon 6975P-C).", "r²SCAN+SOC single point with density of states (12 atoms, 5×5×5 k-mesh, 10×10×10 k-mesh for the density of states): 8 s on one H100 GPU.", "r²SCAN+SOC single point with band energies (12 atoms, 5×5×5 k-mesh, bands at 19 k-points): 45 s on 16 vCPUs (Intel Xeon).", "Together these used 85 vCPU-minutes and 19 s of an H100."]}}